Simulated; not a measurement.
{"formula": "K4Zn2GeSi", "space_group": "Amm2", "property": "band gap", "method": {"name": "HSE06, without phonons or spin–orbit coupling, but for the values that name the coupling", "program": "dft", "known_error": "In our tests on 27 semiconductors to which it gave under 1 eV, HSE06 missed the measured gap by 0.2 eV on average."}, "notes": ["HSE06's band edges were sought on its k-mesh, at points where the ground state's bands lie at or near their edges, and where its own levels pointed to a narrower gap. So a place that symmetry doesn't fix is usually taken from those bands, and is only rough.", "Coordinates of k are in the reciprocal axes of the conventional cell."], "structure": {"cell": {"a": 6.067, "b": 10.425, "c": 7.776}, "sites": [["K", "4d", 0, 0.1679, 0], ["K", "4e", 0.5, 0.1685, 0.2875], ["Zn", "4c", 0.2518, 0, 0.6459], ["Ge", "2a", 0, 0, 0.4079], ["Si", "2b", 0.5, 0, 0.878]], "relaxed_in": "r²SCAN", "starting_structure": "a calculated one from the Open Quantum Materials Database"}, "values": {"band_gap_eV": 0.74, "gap_type": "indirect", "valence_top_at": "zone-boundary point k = (0, 1, 0)", "conduction_bottom_at": "near k = (0, 0, 0.08)", "least_direct_gap_eV": 1.06, "least_direct_gap_at": "Γ", "band_gap_with_spin_orbit_eV": 0.74}, "ground_state": {"method": "r²SCAN", "program": "dft", "energy_above_hull_meV_per_atom": 0, "band_gap_eV": 0.53, "magnetic_order": "none"}, "notes_on_the_results": {"notes": ["Spin–orbit coupling doesn't change the gap in r²SCAN on this structure, and so is taken not to change HSE06's."]}, "run_times": {"this_property": ["HSE06 single point with band energies (8 atoms, 64 k-points, bands at 2 k-points): 26 s on 16 vCPUs (Intel Xeon).", "r²SCAN+SOC single point with band energies (8 atoms, 72 k-points, with a search for the band edges over many further k-points): 45 s on 16 vCPUs (Intel Xeon).", "Together these used 19 vCPU-minutes.", "Of these, the runs added for a study of the band edges with spin–orbit coupling (methods run: r²SCAN+SOC) used 12 vCPU-minutes.", "A calculation may also rest on runs that weren't added for it."]}}